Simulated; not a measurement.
{"formula": "Cr3B7O13Cl", "space_group": "F-43c", "property": "electronic permittivity and Born charges", "method": {"name": "HSE06 perturbation theory, with the ions held, on the structure from r²SCAN+U (U = 1 eV on Cr), in its magnetic order and averaged over that order's domains", "program": "dft", "known_error": "In our tests of HSE06 on 15 magnetic insulators, beside four in which it gave no value or didn't finish, the electronic permittivity was typically 6% from the measured one, and no crystal's mean error was much over 10%, except in two compounds of Eu, whose values were 20 and 51% too high."}, "notes": ["The indices and the reflectance, at normal incidence, hold well below the gap and above the vibrations, and the polarisability is by Clausius and Mossotti's relation.", "Tensors have x along a and y in the plane of a and b, and a Born tensor is that of the atom at its site's listed position, with a row for each direction of the field. An element's sites are numbered in the structure's order.", "The structure's stability wasn't tested in HSE06.", "The remaining notes are on the crystal's structure and ground state.", "In our tests on oxides, the gap in r²SCAN with a U missed measured ones by 0.5 eV on average, and was about as often too wide as too narrow.", "r²SCAN+U can choose the wrong magnetic order, or give one to a crystal that really has none."], "caution": "The crystal's structure or ground state is in some doubt; see the notes after the results.", "values": {"electronic_permittivity": 3.21, "refractive_index": 1.79, "principal_refractive_indices": [1.791, 1.791, 1.791], "birefringence": 0.0, "reflectance_below_the_gap": 0.08, "electronic_polarisability_Å3_per_formula_unit": 22.5, "electronic_permittivity_tensor": [[3.21, 0, 0], [0, 3.21, 0], [0, 0, 3.21]], "born_charges_e": [{"site": "Cr", "mean": 2.28, "tensor": [[2.06, 0, 0], [0, 2.39, 0], [0, 0, 2.39]]}, {"site": "B1", "mean": 2.46, "tensor": [[2.6, 0, 0], [0, 2.38, 0.09], [0, -0.09, 2.38]]}, {"site": "B2", "mean": 2.55, "tensor": [[2.55, 0.03, 0.07], [0.07, 2.55, 0.03], [0.03, 0.07, 2.55]]}, {"site": "O1", "mean": -2.08}, {"site": "O2", "mean": -1.75, "tensor": [[-1.25, -0.05, 0.44], [-0.03, -1.96, 0.02], [0.49, 0.08, -2.03]]}, {"site": "Cl", "mean": -1.4}]}, "structure": {"cell": {"a": 12.114}, "sites": [["Cr", "24c", 0, 0.25, 0.25], ["B", "24d", 0.25, 0, 0], ["B", "32e", 0.08, 0.08, 0.08], ["O", "8a", 0, 0, 0], ["O", "96h", 0.0189, 0.0966, 0.1797], ["Cl", "8b", 0.25, 0.25, 0.25]], "relaxed_in": "r²SCAN+U (U = 1 eV on Cr)", "starting_structure": "a measured one from the Crystallography Open Database"}, "ground_state": {"method": "r²SCAN+U", "program": "dft", "energy_above_hull_meV_per_atom": 0, "magnetic_order": "antiferromagnetic"}, "notes_on_the_results": {"notes": ["The remaining notes are on the crystal's structure and ground state.", "The lowest calculated mixture of competing phases rests on the fitted energy of Cr, with which that metal's compounds are usually off by 0.1 eV for each of its atoms, and seldom by over 0.3. Alloys and other metal-rich compounds of Cr are left out in r²SCAN+U, and one of them might lower the mixture."]}, "run_times": {"this_property": ["HSE06 single point (48 atoms, 2×2×2 k-mesh, spin-polarised): 9.3 min on 16 vCPUs (Intel Xeon).", "HSE06 DFPT permittivity and Born charges with their ground state (48 atoms, 2×2×2 k-mesh, further k-points of its own for the field's response, spin-polarised): 57 min on 32 vCPUs (Intel Xeon).", "Together these used 33 vCPU-hours."]}}